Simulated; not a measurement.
{"material": "amorphous SiO₂/largely crystalline HfO₂ with an oxide layer of 50% Mo and 50% Yb", "family": "dipole layers between amorphous silica and largely crystalline hafnia", "design": {"dopant": "Yb", "codopant": "Mo", "share": 50}, "added_cations_1e14_per_cm2": {"Mo": 3.63, "Yb": 3.63}, "method": "Learned potentials made this structure. NEP89 quenched the two films, and PET-MAD relaxed them, and then, with every mass set to 25 u, melted the middle of the stack at 5000 K, held it at 3200 K for 4.5 ps, cooled it to 1400 K in 9 ps and then to 100 K, and relaxed it. r²SCAN in VASP at 420 eV (PAW, Γ point, dipole correction) then relaxed it for up to 12 steps, towards 0.12 eV/Å. Atoms tagged 0 stayed where the potentials put them, and those tagged 2 moved as one body. A threshold shift is the vacuum step of a blank, which is the same stack with a layer of HfO₂, less this stack's. The learned potential is poor for open 4f shells, so it melted Lu in place of Yb, and only the DFT relaxation tells the two apart. There Yb is trivalent, with its 4f electrons held in the core, so their levels are left out of the gap. Our DFT code has no PAW file of Eu, Gd or Yb with 4f in the core, so VASP calculated these cells. The undoped ones are our DFT code's.", "check_against_measurements": "This method missed its check: for six elements, differences between mean shifts were 0.32 V off, where 0.25 was allowed and predicting no change gives 0.44. That supports a large change's direction, and not its size. The other quantities are unchecked. No measured shift was compared for Mo. No measured shift was compared for Yb.", "limits": "There is no silicon channel, gate metal or fixed charge, and the layer was put at the interface by hand. The potentials have no explicit long-range electrostatics. PET-MAD's energies favour large dipoles more than r²SCAN's do, so it probably exaggerates differences between layers. The slab's free faces can set its gap. The melt's height is fixed by an assumed volume for each oxide, which the added thickness mostly repeats.", "note": "This is one small glass. Its step scatters from glass to glass by 0.6 to 1.2 V, depending on the layer, so only the mean of many is a prediction. A state's shares are of its weight inside VASP's PAW spheres, and another division would give other shares.", "zero_of_the_shifts": "The blank only adds HfO₂ to HfO₂, which should shift nothing, yet its vacuum step lies 0.26 ± 0.05 V from that of the stack with no layer, for an unknown cause. So the zero of these shifts is unsure by about that much, and those from the blank were mostly more negative than the measured ones. This layer's mean shift is negative from the blank and positive from the stack with no layer, so the calculation doesn't show which way it moves a threshold.", "threshold_shift_of_all_cells_V": {"mean": -0.118, "standard_error": 0.078, "cells": 128, "mean_from_the_stack_with_no_layer": 0.147}, "r2SCAN": {"vacuum_step_hafnia_less_silica_eV": -2.889, "slab_gap_eV": 2.014, "highest_filled_state_shares": {"Si": 0.02, "O": 0.96, "Hf": 0.0, "Yb": 0.02, "Mo": 0.0}, "lowest_empty_state_shares": {"Si": 0.0, "O": 0.27, "Hf": 0.03, "Yb": 0.05, "Mo": 0.66}, "threshold_shift_V": 1.41, "largest_force_left_eV_per_angstrom": 0.291, "dopants": {"Mo": {"effective_coordination_number": 3.93, "oxygen_bond_angstrom": 1.776, "share_of_its_oxygens_on_Si": 0.12, "share_of_its_oxygens_on_Hf": 0.38}, "Yb": {"effective_coordination_number": 4.87, "oxygen_bond_angstrom": 2.164, "share_of_its_oxygens_on_Si": 0.45, "share_of_its_oxygens_on_Hf": 0.35}}, "Si_O_Si_bridges": 44, "oxygens_on_one_Si": 9, "O_O_bonds": 0}, "structure_from_the_learned_potentials": {"cell_angstrom": [10.5, 10.5, 30.0], "elements": "Si O Si O O O O O O Si O O Si O O O Si O O O Si O O O Si O O O O O Si O Si Si Si Si Si Si O O O O O Si Si O O O Si O O Si O Si Si O O Si O Si O O O O Si O O O O O Si O O Hf O O O O O O O O Hf Hf O Hf O O Hf O O O O O O O O O Hf Hf Hf Hf Hf Hf Hf O Hf O O O O O Hf Hf Hf Hf O O O Hf O O O Hf O O O Hf O O O O O Hf Hf O O O O Hf O Hf O O Yb O Yb O O O O O O O O O Yb Mo O O O O Mo Mo Mo O O Yb O O", "tags": "00101001100001000111111100000101000011100011011011010110011001000110111021122122111211212121211222121211122111121121221122221122221212211212122111111111111111111111111111", "positions_angstrom": [[4.132, 8.754, 6.084], [2.688, 8.373, 5.382], [1.664, 0.408, 12.206], [7.721, 10.191, 6.445], [8.144, 8.237, 12.68], [3.812, 10.216, 6.691], [1.936, 1.716, 6.202], [7.818, 3.476, 15.004], [7.651, 0.405, 11.56], [5.612, 3.394, 6.795], [0.353, 2.418, 8.292], [10.269, 0.332, 6.798], [8.254, 7.881, 8.619], [9.409, 2.909, 10.45], [8.756, 3.938, 8.054], [3.432, 5.638, 8.502], [9.342, 2.672, 8.885], [1.273, 2.415, 10.482], [0.767, 4.399, 11.88], [3.768, 3.025, 10.28], [4.683, 8.067, 10.918], [6.113, 4.072, 10.807], [1.02, 1.835, 12.786], [1.695, 6.376, 10.424], [0.407, 1.832, 6.753], [3.043, 1.366, 8.471], [9.001, 9.326, 8.602], [4.945, 4.82, 6.372], [0.233, 7.231, 5.703], [0.431, 9.929, 12.07], [9.237, 6.753, 6.142], [3.59, 7.953, 9.744], [8.638, 3.799, 6.427], [2.546, 6.866, 9.127], [3.883, 5.871, 6.947], [1.753, 7.31, 6.229], [0.969, 5.965, 11.835], [9.068, 2.719, 14.298], [5.745, 1.434, 10.178], [9.83, 2.774, 5.926], [2.514, 5.866, 6.052], [5.71, 3.415, 8.4], [9.365, 3.005, 12.783], [4.099, 9.818, 13.224], [7.04, 8.724, 6.226], [5.5, 4.851, 13.227], [5.725, 9.266, 10.554], [8.46, 1.379, 8.407], [5.351, 2.987, 9.919], [2.754, 0.526, 10.993], [4.424, 7.41, 6.972], [8.502, 7.046, 11.686], [5.634, 8.903, 5.421], [6.117, 5.314, 11.836], [0.127, 2.944, 11.604], [9.16, 6.843, 7.765], [8.917, 5.226, 5.714], [2.68, 1.855, 9.993], [8.132, 7.375, 10.123], [3.354, 1.25, 6.903], [6.888, 8.104, 7.747], [10.091, 6.772, 11.846], [7.098, 3.296, 6.13], [4.581, 2.198, 6.391], [8.854, 0.055, 7.557], [3.898, 8.518, 12.298], [9.264, 1.07, 14.542], [1.863, 7.658, 7.849], [7.679, 5.712, 12.074], [5.369, 6.63, 11.194], [6.123, 0.229, 11.193], [8.114, 7.74, 5.479], [9.186, 1.663, 24.564], [8.894, 3.763, 16.992], [0.322, 0.942, 16.908], [6.377, 1.66, 24.614], [9.187, 5.165, 24.562], [10.414, 8.772, 20.357], [1.447, 3.411, 22.802], [3.942, 8.661, 24.565], [2.97, 6.641, 18.762], [0.296, 5.152, 20.491], [3.879, 7.104, 20.394], [10.481, 10.41, 24.191], [7.441, 9.766, 15.046], [6.856, 1.851, 19.198], [3.937, 1.668, 24.56], [8.194, 5.171, 20.945], [7.814, 1.662, 23.091], [7.938, 1.975, 17.279], [3.978, 6.91, 22.605], [5.192, 1.402, 20.366], [9.193, 8.663, 24.565], [9.447, 5.787, 16.185], [2.462, 3.72, 14.57], [3.934, 5.165, 24.566], [6.376, 5.161, 24.615], [3.972, 3.418, 22.605], [1.696, 5.147, 18.853], [5.231, 6.912, 24.191], [6.829, 8.508, 19.274], [2.566, 5.163, 23.089], [9.639, 3.434, 20.478], [9.629, 6.948, 20.455], [7.009, 5.224, 19.202], [6.697, 3.412, 22.802], [10.484, 6.912, 24.186], [5.703, 3.692, 19.51], [2.712, 3.323, 18.894], [4.905, 3.734, 16.471], [10.487, 1.516, 19.99], [9.223, 3.41, 22.608], [3.985, 3.209, 20.502], [1.402, 1.688, 18.424], [7.814, 5.162, 23.091], [3.691, 10.438, 20.446], [9.226, 10.41, 22.607], [1.128, 5.162, 24.612], [7.876, 10.363, 18.972], [9.307, 10.368, 20.53], [1.127, 1.661, 24.618], [6.383, 8.663, 24.616], [6.7, 10.411, 22.799], [5.227, 3.412, 24.189], [7.928, 8.674, 20.983], [8.238, 3.501, 19.089], [6.702, 6.913, 22.804], [5.234, 10.41, 24.189], [1.45, 10.412, 22.803], [3.977, 10.408, 22.608], [2.755, 8.663, 21.018], [9.227, 6.913, 22.605], [3.079, 5.128, 20.85], [2.57, 8.663, 23.091], [2.563, 1.662, 23.092], [5.418, 1.17, 17.787], [8.208, 6.971, 19.006], [1.453, 6.914, 22.797], [1.665, 5.318, 16.635], [10.477, 3.41, 24.191], [8.057, 1.702, 20.931], [7.819, 8.662, 23.092], [1.134, 8.66, 24.614], [2.707, 1.718, 21.038], [8.855, 0.25, 16.577], [1.735, 6.208, 13.325], [8.974, 10.088, 12.812], [2.541, 0.193, 18.884], [7.246, 4.951, 17.243], [4.63, 9.192, 14.69], [0.977, 7.732, 15.76], [6.105, 8.677, 17.266], [10.231, 3.236, 15.385], [5.061, 1.395, 15.016], [2.651, 0.048, 13.548], [3.941, 5.994, 15.205], [1.269, 1.809, 14.999], [10.241, 7.22, 16.831], [0.276, 6.744, 18.54], [2.718, 1.798, 16.602], [9.126, 8.602, 16.942], [5.744, 6.661, 19.725], [6.178, 8.654, 15.498], [2.344, 5.421, 14.951], [4.535, 2.024, 16.488], [0.121, 3.634, 18.325], [5.209, 0.286, 12.583], [6.171, 4.895, 15.134], [5.06, 9.017, 19.968], [6.638, 7.051, 15.06]]}, "structure_after_r2SCAN": {"cell_angstrom": [10.5, 10.5, 30.0], "elements": "Si O Si O O O O O O Si O O Si O O O Si O O O Si O O O Si O O O O O Si O Si Si Si Si Si Si O O O O O Si Si O O O Si O O Si O Si Si O O Si O Si O O O O Si O O O O O Si O O Hf O O O O O O O O Hf Hf O Hf O O Hf O O O O O O O O O Hf Hf Hf Hf Hf Hf Hf O Hf O O O O O Hf Hf Hf Hf O O O Hf O O O Hf O O O Hf O O O O O Hf Hf O O O O Hf O Hf O O Yb O Yb O O O O O O O O O Yb Mo O O O O Mo Mo Mo O O Yb O O", "tags": "00101001100001000111111100000101000011100011011011010110011001000110111021122122111211212121211222121211122111121121221122221122221212211212122111111111111111111111111111", "positions_angstrom": [[4.132, 8.754, 6.084], [2.688, 8.373, 5.382], [1.761, 0.46, 12.23], [7.721, 10.191, 6.445], [8.253, 8.34, 12.669], [3.812, 10.216, 6.691], [1.936, 1.716, 6.202], [8.038, 3.733, 14.956], [7.76, 0.392, 11.489], [5.612, 3.394, 6.795], [0.353, 2.418, 8.292], [10.269, 0.332, 6.798], [8.254, 7.881, 8.619], [9.459, 2.942, 10.439], [8.756, 3.938, 8.054], [3.432, 5.638, 8.502], [9.342, 2.672, 8.885], [1.322, 2.407, 10.449], [0.908, 4.424, 11.857], [3.826, 3.028, 10.304], [4.691, 8.118, 10.931], [6.175, 4.129, 10.785], [1.122, 1.908, 12.762], [1.592, 6.4, 10.324], [0.407, 1.832, 6.753], [3.043, 1.366, 8.471], [9.001, 9.326, 8.602], [4.945, 4.82, 6.372], [0.233, 7.231, 5.703], [0.548, 9.954, 12.165], [9.237, 6.753, 6.142], [3.554, 7.959, 9.811], [8.638, 3.799, 6.427], [2.546, 6.866, 9.127], [3.883, 5.871, 6.947], [1.753, 7.31, 6.229], [0.995, 5.998, 11.763], [9.246, 2.912, 14.243], [5.832, 1.475, 10.165], [9.83, 2.774, 5.926], [2.514, 5.866, 6.052], [5.71, 3.415, 8.4], [9.468, 3.131, 12.717], [4.226, 9.947, 13.224], [7.04, 8.724, 6.226], [5.443, 4.85, 13.195], [5.749, 9.297, 10.541], [8.46, 1.379, 8.407], [5.405, 3.016, 9.922], [2.836, 0.557, 11.01], [4.424, 7.41, 6.972], [8.513, 7.091, 11.708], [5.634, 8.903, 5.421], [6.09, 5.355, 11.824], [0.211, 3.001, 11.544], [9.16, 6.843, 7.765], [8.917, 5.226, 5.714], [2.741, 1.867, 9.983], [8.14, 7.358, 10.136], [3.354, 1.25, 6.903], [6.888, 8.104, 7.747], [10.071, 6.7, 11.897], [7.098, 3.296, 6.13], [4.581, 2.198, 6.391], [8.854, 0.055, 7.557], [4.005, 8.606, 12.363], [9.419, 1.292, 14.529], [1.863, 7.658, 7.849], [7.609, 5.832, 12.219], [5.349, 6.666, 11.194], [6.22, 0.255, 11.144], [8.114, 7.74, 5.479], [9.586, 2.057, 24.353], [9.17, 4.087, 16.836], [0.616, 1.281, 16.825], [6.777, 2.055, 24.403], [9.587, 5.559, 24.35], [10.762, 9.146, 20.156], [1.847, 3.806, 22.591], [4.342, 9.056, 24.354], [3.326, 7.016, 18.587], [0.65, 5.539, 20.305], [4.237, 7.496, 20.201], [10.881, 10.804, 23.98], [7.752, 9.958, 14.922], [7.19, 2.252, 19.023], [4.337, 2.062, 24.349], [8.566, 5.575, 20.749], [8.214, 2.057, 22.88], [8.285, 2.28, 17.188], [4.378, 7.305, 22.394], [5.526, 1.782, 20.15], [9.593, 9.058, 24.354], [9.776, 6.06, 16.016], [2.578, 4.082, 14.538], [4.334, 5.56, 24.354], [6.776, 5.555, 24.404], [4.372, 3.813, 22.394], [2.054, 5.516, 18.658], [5.631, 7.306, 23.98], [7.174, 8.865, 19.156], [2.966, 5.557, 22.878], [10.012, 3.82, 20.25], [9.989, 7.322, 20.236], [7.36, 5.616, 19.02], [7.097, 3.806, 22.59], [10.884, 7.306, 23.975], [6.071, 4.072, 19.355], [3.061, 3.698, 18.721], [5.18, 4.106, 16.368], [10.851, 1.882, 19.857], [9.623, 3.805, 22.396], [4.343, 3.598, 20.299], [1.742, 2.06, 18.271], [8.214, 5.557, 22.88], [4.041, 10.822, 20.243], [9.626, 10.805, 22.396], [1.528, 5.557, 24.401], [8.275, 10.662, 18.757], [9.677, 10.743, 20.326], [1.527, 2.055, 24.407], [6.783, 9.058, 24.405], [7.1, 10.805, 22.588], [5.627, 3.807, 23.978], [8.295, 9.07, 20.81], [8.569, 3.903, 18.916], [7.102, 7.308, 22.593], [5.634, 10.805, 23.978], [1.85, 10.807, 22.592], [4.377, 10.803, 22.397], [3.118, 9.055, 20.83], [9.627, 7.308, 22.394], [3.456, 5.512, 20.68], [2.97, 9.058, 22.88], [2.963, 2.057, 22.88], [5.774, 1.541, 17.603], [8.55, 7.361, 18.808], [1.853, 7.308, 22.586], [1.902, 5.655, 16.599], [10.877, 3.805, 23.98], [8.405, 2.062, 20.721], [8.219, 9.057, 22.881], [1.534, 9.055, 24.403], [3.084, 2.105, 20.849], [9.178, 0.487, 16.517], [1.939, 6.362, 13.098], [9.065, 10.211, 12.837], [2.885, 0.565, 18.701], [7.556, 5.303, 17.078], [4.83, 9.466, 14.722], [1.506, 7.705, 15.315], [6.464, 8.952, 17.177], [10.446, 3.481, 15.265], [5.358, 1.799, 14.827], [2.793, 0.195, 13.566], [4.15, 6.335, 15.006], [1.544, 2.12, 14.884], [10.776, 7.386, 16.548], [0.627, 7.114, 18.355], [3.021, 2.139, 16.465], [9.83, 8.883, 16.564], [6.109, 7.038, 19.608], [6.432, 8.917, 15.408], [2.532, 5.824, 14.796], [4.837, 2.386, 16.325], [0.443, 3.962, 18.222], [5.342, 0.374, 12.552], [6.421, 5.159, 14.939], [5.388, 9.389, 19.768], [6.801, 7.307, 14.925]]}, "run_times": ["melt and quench of 2 cells with the learned potential PET-MAD, 64 runs (170 atoms): 2,215 to 4,688 s each on 4 vCPUs (AMD EPYC, Intel Xeon).", "r²SCAN relaxation in VASP, 128 runs (170 atoms): 1,305 to 7,396 s each on 16 vCPUs (AMD EPYC, Intel Xeon).", "HSE06 single point in VASP, 4 runs (170 atoms): 1,923 to 3,424 s each on 16 vCPUs (AMD EPYC, Intel Xeon)."]}